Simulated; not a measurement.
{"material": "amorphous Si₀.₇Al₀.₃O₀.₇₄N₀.₇₄ on monolayer MoS₂", "family": "amorphous insulators on monolayer channels", "design": {"channel": "MoS2", "host": "Si", "guest": "Al", "share": 0.3, "nitrogen": 0.5}, "what": "one cell of amorphous Si₀.₇Al₀.₃O₀.₇₄N₀.₇₄", "formula": "Al15N37O37Si35", "method": "Quenched from the melt with the learned potential PET-MAD, which also gave the vibrations, and relaxed with its cell in r²SCAN (our DFT code). The gap with vibrations is from one snapshot, so its difference from the gap at rest is noisy. A gap is at Γ. It passes over one filled level for every 20 anions, and up to as many empty ones that are spread over fewer than ten atoms. The optical permittivity is from r²SCAN in VASP.", "check_against_measurements": {"summary": "This method failed its check, against 20 barriers for holes by photoemission on MoS₂ and WS₂ of one or more layers. A change of insulator was 1.31 eV off (root mean square), where 0.5 was allowed and predicting no change gives 1.28. The values were 1.0 eV off, and the worst, one each of TiO₂ and ZnO, 2.5 eV. Three changes of channel on silica were 0.95 eV off, against 0.57. Six conduction edges by internal photoemission were from 0.4 eV too low to 1.4 eV too high. These figures are from before hydrogen was tethered to the anions in the melt. The channel's gap, which the barrier for electrons subtracts, is unchecked, as are the density, the permittivity and the bonds.", "properties": {}}, "caveats": ["By our own rule, a cell is partly crystallised if its cations' strongest Bragg peak is over half a perfect crystal's. Glassy ones have 0.15 to 0.4 of it, and some lie between.", "The hybrid's gaps of these glasses can miss those of real films by about 2 eV either way. Silica's is 9.9 eV against a measured 8.9 (Afanas'ev and Stesmans, 2000)."], "quench_ps": 13.8, "partly_crystallised": false, "density_g_cm3": 2.473, "optical_permittivity_zz": 2.876, "gap_ev": {"r2scan": 3.822, "hse06": 4.74, "dielectric_dependent_pbe0": 6.348, "dielectric_dependent_pbe0_with_vibrations": 6.251}, "cations": {"Al": {"anions_around": 4.2, "median_bond_angstrom": 1.868}, "Si": {"anions_around": 4.0, "median_bond_angstrom": 1.697}}, "largest_force_left_ev_angstrom": 0.048, "structure_from_learned_potential": {"lattice_angstrom": [[11.903, 0.0, 0.0], [0.0, 11.903, 0.0], [0.0, 0.0, 11.903]], "sites_fractional": [["Al", 0.1033, 0.7444, 0.1861], ["Si", 0.5316, 0.4066, 0.2126], ["O", 0.7858, 0.6771, 0.829], ["Al", 0.6617, 0.6319, 0.8879], ["N", 0.6755, 0.3933, 0.4135], ["N", 0.6408, 0.2935, 0.9849], ["N", 0.2984, 0.658, 0.4265], ["Si", 0.0011, 0.7539, 0.3846], ["Si", 0.5734, 0.1783, 0.9426], ["N", 0.5669, 0.0709, 0.0368], ["Si", 0.9689, 0.5183, 0.2748], ["N", 0.3338, 0.4676, 0.5611], ["Al", 0.2435, 0.4615, 0.8922], ["N", 0.7978, 0.3371, 0.8087], ["N", 0.9137, 0.4679, 0.3983], ["N", 0.2864, 0.2467, 0.0621], ["Si", 0.8256, 0.6913, 0.5753], ["Si", 0.2921, 0.8076, 0.8582], ["N", 0.653, 0.9148, 0.1383], ["Si", 0.2856, 0.9064, 0.1915], ["N", 0.3928, 0.4919, 0.8437], ["N", 0.8454, 0.5634, 0.2205], ["O", 0.585, 0.2812, 0.2148], ["N", 0.4452, 0.7292, 0.5848], ["Si", 0.7752, 0.0317, 0.8477], ["Si", 0.7628, 0.5412, 0.1084], ["N", 0.9249, 0.224, 0.029], ["O", 0.376, 0.7255, 0.9494], ["Al", 0.8347, 0.404, 0.6733], ["O", 0.4428, 0.4104, 0.0981], ["O", 0.9646, 0.813, 0.8573], ["Al", 0.7352, 0.1974, 0.7204], ["Si", 0.3925, 0.5988, 0.5224], ["O", 0.4091, 0.1339, 0.6654], ["O", 0.6368, 0.128, 0.6291], ["Si", 0.9728, 0.4844, 0.5235], ["O", 0.1353, 0.3325, 0.3974], ["N", 0.0357, 0.8516, 0.2925], ["Si", 0.0867, 0.3672, 0.7181], ["Si", 0.3755, 0.7489, 0.0908], ["N", 0.2294, 0.02, 0.1227], ["O", 0.9283, 0.0186, 0.1657], ["O", 0.1217, 0.2054, 0.2109], ["Si", 0.3531, 0.8042, 0.6631], ["O", 0.5373, 0.2794, 0.5288], ["Al", 0.774, 0.4619, 0.3247], ["O", 0.8872, 0.7229, 0.4542], ["Si", 0.301, 0.3837, 0.1074], ["O", 0.7647, 0.901, 0.8148], ["O", 0.4601, 0.4298, 0.3244], ["N", 0.0042, 0.8077, 0.0827], ["N", 0.4919, 0.062, 0.4651], ["Si", 0.1606, 0.6246, 0.4275], ["Si", 0.2435, 0.153, 0.171], ["O", 0.1921, 0.3224, 0.6365], ["Al", 0.3521, 0.0439, 0.7632], ["N", 0.2496, 0.7668, 0.1557], ["O", 0.0454, 0.294, 0.8219], ["N", 0.5318, 0.5528, 0.5363], ["Al", 0.1896, 0.012, 0.9709], ["Al", 0.3835, 0.0496, 0.3537], ["Si", 0.9024, 0.3393, 0.1165], ["N", 0.6894, 0.1657, 0.386], ["Si", 0.5115, 0.144, 0.5791], ["N", 0.032, 0.0132, 0.9638], ["Si", 0.5661, 0.6607, 0.6259], ["Al", 0.9199, 0.2369, 0.8622], ["N", 0.1064, 0.5304, 0.5143], ["O", 0.7403, 0.126, 0.1763], ["O", 0.8079, 0.3201, 0.2297], ["O", 0.4624, 0.6536, 0.1338], ["N", 0.6365, 0.5052, 0.1952], ["N", 0.9777, 0.3892, 0.6305], ["O", 0.6281, 0.7301, 0.262], ["N", 0.4152, 0.8846, 0.118], ["O", 0.268, 0.3221, 0.8433], ["N", 0.3035, 0.9213, 0.3325], ["O", 0.2387, 0.4782, 0.0324], ["N", 0.3729, 0.8963, 0.7742], ["O", 0.8829, 0.7768, 0.6625], ["Si", 0.0407, 0.8653, 0.9562], ["Si", 0.6767, 0.2743, 0.4849], ["N", 0.4584, 0.2444, 0.8938], ["Si", 0.7039, 0.23, 0.2549], ["Si", 0.733, 0.3811, 0.9291], ["Si", 0.6997, 0.0371, 0.085], ["O", 0.8024, 0.0318, 0.9902], ["N", 0.6843, 0.6478, 0.0446], ["O", 0.2743, 0.8689, 0.5746], ["Si", 0.9447, 0.884, 0.1897], ["Si", 0.3202, 0.2205, 0.9216], ["O", 0.828, 0.832, 0.2388], ["O", 0.8574, 0.5548, 0.5981], ["N", 0.5512, 0.6587, 0.7764], ["O", 0.2441, 0.3938, 0.2289], ["N", 0.2766, 0.0949, 0.8799], ["O", 0.6916, 0.7057, 0.588], ["N", 0.0651, 0.6298, 0.3031], ["O", 0.3243, 0.1597, 0.2803], ["O", 0.6542, 0.1107, 0.8427], ["Al", 0.2675, 0.8183, 0.4384], ["Si", 0.1248, 0.3313, 0.2632], ["O", 0.1142, 0.7545, 0.4662], ["N", 0.0135, 0.4013, 0.1953], ["Si", 0.4165, 0.6309, 0.8182], ["N", 0.8241, 0.4346, 0.031], ["Al", 0.1999, 0.4033, 0.5073], ["O", 0.7573, 0.2947, 0.5986], ["Si", 0.5205, 0.9727, 0.1326], ["Al", 0.5087, 0.3907, 0.9323], ["Si", 0.9433, 0.0828, 0.0459], ["Al", 0.3046, 0.4137, 0.7046], ["N", 0.3025, 0.6998, 0.7591], ["N", 0.1821, 0.8603, 0.9237], ["O", 0.5148, 0.0366, 0.2605], ["O", 0.637, 0.4801, 0.8945], ["O", 0.6718, 0.9281, 0.3661], ["Al", 0.5286, 0.4262, 0.4557], ["N", 0.8584, 0.1189, 0.7798], ["Si", 0.596, 0.6433, 0.1598], ["O", 0.1616, 0.4785, 0.7689], ["Si", 0.6032, 0.046, 0.3772], ["Si", 0.6964, 0.8479, 0.2562], ["Si", 0.8482, 0.7909, 0.7944]]}, "structure_after_r2scan": {"lattice_angstrom": [[12.017, -0.062, -0.023], [-0.062, 11.83, -0.065], [-0.023, -0.065, 11.798]], "sites_fractional": [["Al", 0.1029, 0.7458, 0.1883], ["Si", 0.5331, 0.4047, 0.2109], ["O", 0.7855, 0.6737, 0.8277], ["Al", 0.6613, 0.6318, 0.8873], ["N", 0.6766, 0.3935, 0.4128], ["N", 0.6385, 0.2935, 0.9802], ["N", 0.2966, 0.6595, 0.4291], ["Si", 0.0027, 0.7556, 0.3871], ["Si", 0.5723, 0.1754, 0.9394], ["N", 0.5675, 0.0672, 0.0336], ["Si", 0.9686, 0.519, 0.276], ["N", 0.3309, 0.4702, 0.5641], ["Al", 0.246, 0.4644, 0.8944], ["N", 0.799, 0.3358, 0.8079], ["N", 0.914, 0.4681, 0.3993], ["N", 0.2863, 0.2469, 0.0625], ["Si", 0.8252, 0.69, 0.5744], ["Si", 0.2914, 0.8069, 0.8588], ["N", 0.652, 0.9126, 0.1372], ["Si", 0.2858, 0.9066, 0.1906], ["N", 0.3943, 0.4923, 0.8434], ["N", 0.846, 0.5633, 0.2216], ["O", 0.5862, 0.2791, 0.2106], ["N", 0.4476, 0.7318, 0.5852], ["Si", 0.7745, 0.0302, 0.8454], ["Si", 0.7616, 0.5419, 0.1095], ["N", 0.9232, 0.2235, 0.0283], ["O", 0.3741, 0.7228, 0.9497], ["Al", 0.836, 0.4069, 0.6745], ["O", 0.4434, 0.4092, 0.0979], ["O", 0.9613, 0.8112, 0.859], ["Al", 0.7386, 0.1979, 0.7188], ["Si", 0.3914, 0.5993, 0.5234], ["O", 0.4104, 0.1352, 0.6651], ["O", 0.6376, 0.1306, 0.6279], ["Si", 0.9743, 0.4838, 0.525], ["O", 0.1327, 0.3343, 0.3978], ["N", 0.0341, 0.8537, 0.2949], ["Si", 0.0866, 0.3681, 0.7208], ["Si", 0.374, 0.7463, 0.0923], ["N", 0.2303, 0.0193, 0.1209], ["O", 0.9274, 0.0182, 0.1659], ["O", 0.1231, 0.2044, 0.2103], ["Si", 0.3568, 0.8067, 0.6643], ["O", 0.5392, 0.2814, 0.53], ["Al", 0.7755, 0.462, 0.3251], ["O", 0.8891, 0.7225, 0.4547], ["Si", 0.3027, 0.3843, 0.1095], ["O", 0.7624, 0.8981, 0.813], ["O", 0.4618, 0.4273, 0.3231], ["N", 0.005, 0.8063, 0.0839], ["N", 0.493, 0.0614, 0.4654], ["Si", 0.1599, 0.6269, 0.4309], ["Si", 0.2446, 0.1531, 0.1715], ["O", 0.1899, 0.3232, 0.6379], ["Al", 0.3508, 0.0452, 0.7621], ["N", 0.2485, 0.7654, 0.1556], ["O", 0.0456, 0.2934, 0.8241], ["N", 0.5294, 0.5535, 0.5352], ["Al", 0.1874, 0.012, 0.9688], ["Al", 0.3844, 0.0509, 0.354], ["Si", 0.9011, 0.3402, 0.1157], ["N", 0.6883, 0.166, 0.3848], ["Si", 0.5127, 0.1457, 0.5796], ["N", 0.0312, 0.0119, 0.964], ["Si", 0.5662, 0.6624, 0.6252], ["Al", 0.9201, 0.2358, 0.8614], ["N", 0.1063, 0.5322, 0.5173], ["O", 0.7401, 0.1255, 0.1739], ["O", 0.8071, 0.3208, 0.229], ["O", 0.4623, 0.6527, 0.1344], ["N", 0.6365, 0.505, 0.1948], ["N", 0.9781, 0.3908, 0.6336], ["O", 0.6279, 0.7293, 0.264], ["N", 0.4145, 0.883, 0.1178], ["O", 0.2698, 0.324, 0.8441], ["N", 0.3033, 0.9225, 0.3326], ["O", 0.2428, 0.4809, 0.0359], ["N", 0.3745, 0.8977, 0.7792], ["O", 0.8821, 0.7774, 0.6622], ["Si", 0.0405, 0.8634, 0.9568], ["Si", 0.6776, 0.2747, 0.4854], ["N", 0.4564, 0.2396, 0.8926], ["Si", 0.7036, 0.2299, 0.2537], ["Si", 0.7321, 0.3809, 0.9272], ["Si", 0.6989, 0.0348, 0.0824], ["O", 0.8022, 0.0293, 0.9887], ["N", 0.6833, 0.6479, 0.0449], ["O", 0.2802, 0.874, 0.5763], ["Si", 0.944, 0.8834, 0.1909], ["Si", 0.3187, 0.2198, 0.9205], ["O", 0.8268, 0.8321, 0.238], ["O", 0.857, 0.5539, 0.5995], ["N", 0.551, 0.6614, 0.7767], ["O", 0.2436, 0.3946, 0.2308], ["N", 0.269, 0.0963, 0.8748], ["O", 0.6924, 0.7038, 0.5861], ["N", 0.0651, 0.6315, 0.3058], ["O", 0.3259, 0.1615, 0.2812], ["O", 0.6551, 0.1074, 0.841], ["Al", 0.2695, 0.8201, 0.4399], ["Si", 0.1238, 0.3319, 0.2622], ["O", 0.1154, 0.758, 0.4698], ["N", 0.013, 0.4013, 0.1949], ["Si", 0.4172, 0.632, 0.8174], ["N", 0.8222, 0.4348, 0.0309], ["Al", 0.1987, 0.4053, 0.509], ["O", 0.7605, 0.2958, 0.5971], ["Si", 0.5211, 0.9706, 0.1311], ["Al", 0.5095, 0.3884, 0.928], ["Si", 0.9431, 0.0821, 0.046], ["Al", 0.3047, 0.4125, 0.7063], ["N", 0.3048, 0.7, 0.7567], ["N", 0.1799, 0.8583, 0.9218], ["O", 0.5145, 0.0357, 0.2598], ["O", 0.6374, 0.4793, 0.8902], ["O", 0.6712, 0.9284, 0.3668], ["Al", 0.5317, 0.4261, 0.4538], ["N", 0.8577, 0.1175, 0.7782], ["Si", 0.595, 0.6426, 0.1595], ["O", 0.1616, 0.48, 0.7732], ["Si", 0.6024, 0.0457, 0.3767], ["Si", 0.6967, 0.8475, 0.2559], ["Si", 0.8464, 0.7892, 0.7945]]}, "run_times": ["r²SCAN and HSE06 on the channel in our DFT code, 2 runs (3 to 12 atoms): 8 to 30 s each on 16 vCPUs (AMD EPYC, Intel Xeon).", "melt, quench and vibrations of the glass with PET-MAD, 6 runs (124 atoms): 2,562 to 3,800 s each on 4 vCPUs (AMD EPYC).", "r²SCAN relaxation of the glass in our DFT code, 6 runs (124 atoms): 82 to 322 s each on 16 vCPUs (AMD EPYC, Intel Xeon).", "levels of the glass in our DFT code, once with HSE06 and twice with dielectric-dependent PBE0, 6 runs (124 atoms): 240 to 288 s each on 16 vCPUs (AMD EPYC).", "melt and quench of the film with PET-MAD, 16 runs (150 atoms): 2,241 to 3,450 s each on 4 vCPUs (AMD EPYC).", "relaxation of the sheet on the film with PET-MAD and D3, 16 runs (186 atoms): 435 to 943 s each on 4 vCPUs (AMD EPYC).", "r²SCAN+rVV10 relaxation of the stack in our DFT code, 16 runs (186 atoms): 49 to 140 s each on 16 vCPUs (AMD EPYC, Intel Xeon)."]}